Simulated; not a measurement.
{"formula": "Zr2Co15Ni2", "space_group": "R-3m", "property": "magnetic ground state among collinear orders", "method": {"name": "r²SCAN", "program": "dft", "known_error": "On metals of V to Ni other than oxides and halides in our tests, it told rightly whether a magnet has a net moment or is an antiferromagnet in 82 of 96, made strong magnets' net moments 14% too large on average, and gave moments to 13 of 22 that have no magnetic order. Its competing phases and elements may have used any of our builds. Put on one zero, their energies agreed within 0.13 meV per atom in nine of ten, but about one magnetic run in fifty ended in another state."}, "notes": ["The moments are spins alone, and a site's is that within a sphere whose radius is about 0.4 of its atom's shortest bond.", "A label such as Co1 counts that element's sites, in the structure's order.", "Moments that are too large can reverse the polarisation's sign, as they do in iron.", "r²SCAN puts the magnetic metals Cr, Fe and Co too low in energy beside many of their compounds, so one that has been made can seem unstable, most of all where that element is among its competing phases.", "In our tests r²SCAN made most magnetic metals' net moments too large, a few by over half. A weak moment can be several times too large, and even a large one may not be real."], "caution": "Some of these results are doubtful; see the notes after them.", "structure": {"cell": {"a": 8.137, "c": 11.989}, "sites": [["Zr", "6c", 0, 0, 0.3347], ["Co", "9d", 0.5, 0, 0.5], ["Co", "18f", 0.2981, 0, 0], ["Co", "18h", 0.1652, 0.8348, 0.4876], ["Ni", "6c", 0, 0, 0.0997]], "relaxed_in": "r²SCAN", "starting_structure": "a calculated one from the Alexandria database"}, "values": {"magnetic_order": "ferromagnetic", "kind_of_order_is_decided_in_this_method": true, "net_moment_μB_per_formula_unit": 25.37, "magnetisation_T": 1.29, "site_moments_μB": {"Zr": -0.45, "Co1": 1.87, "Co2": 1.86, "Co3": 1.85, "Ni": 0.59}, "spin_polarisation_at_fermi_level_percent": -55, "list_of_orders": [{"order": "parallel spins", "energy_meV_per_magnetic_atom": 0}, {"order": "spins opposed in none of the Co3–Co3 pairs at 2.35 Å, half of the Co1–Co2 pairs at 2.35 Å, none of the Co1–Co3 pairs at 2.36 Å and none of the Co2–Co2 pairs at 2.43 Å", "energy_meV_per_magnetic_atom": 133}, {"order": "spins opposed in none of the Co3–Co3 pairs at 2.35 Å, half of the Co1–Co2 pairs at 2.35 Å, none of the Co1–Co3 pairs at 2.36 Å and all of the Co2–Co2 pairs at 2.43 Å", "energy_meV_per_magnetic_atom": 188}, {"order": "spins opposed in all of the Co3–Co3 pairs at 2.35 Å, half of the Co1–Co2 pairs at 2.35 Å, half of the Co1–Co3 pairs at 2.36 Å and none of the Co2–Co2 pairs at 2.43 Å (0.3 μB on Ni)", "energy_meV_per_magnetic_atom": 208}]}, "ground_state": {"method": "r²SCAN", "program": "dft", "energy_above_hull_meV_per_atom": 55}, "notes_on_the_results": {"notes": ["By their coarse meshes of k-points, the list's energies can be several meV off.", "The polarisation is averaged over about 0.1 eV, and is negative since it favours the minority spin.", "The opposed moments on Zr are too small to count in the order's name, and over 0.5 μB they would make it ferrimagnetic.", "This is the lowest state found from 12 collinear starts. The list's distances and energies, per Co or Ni atom, are from rougher runs with fewer k-points, on the structure relaxed from parallel spins. With the two compared states relaxed and with the full k-points, the best other state lies 116 meV per Co or Ni atom higher. The list leaves out further states, from +201 up."]}}